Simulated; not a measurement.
{"formula": "Ag2W2O7", "space_group": "P-1", "property": "Bader charges", "method": {"name": "r²SCAN, with Bader's analysis of the density", "program": "our DFT code", "known_error": "In our tests on over 100 crystals, our DFT code's and VASP's mean charges of an element differed by 0.01 e in the median, and by about 0.3 e at most, in perchlorates, where our DFT code's match a calculation with all the electrons."}, "notes": ["Sites are numbered by element in the order of the structure's list, and are given only where an element's atoms differ by 0.05 e or more.", "A Bader charge is not an oxidation state: in a salt it's usually smaller, and in an alloy it also counts how the atoms share the space.", "Our own script averages the atoms' charges, and gives any maximum of the density on a bond between two like atoms of a non-metal or metalloid to those atoms.", "The values leave out spin–orbit coupling.", "The remaining notes are on the crystal's structure and ground state.", "r²SCAN puts Cu's and Ag's filled d levels too high, so such a compound's gap is typically 0.8 to 1.5 eV too narrow, and can close."], "caution": "The crystal's structure or ground state is in some doubt; see the notes after the results.", "structure": {"cell": {"a": 6.014, "b": 7.084, "c": 7.605, "alpha": 72.55, "beta": 85.53, "gamma": 76.52}, "sites": [["Ag", "2i", 0.2212, 0.2132, 0.2452], ["Ag", "2i", 0.2237, 0.835, 0.539], ["W", "2i", 0.2321, 0.2465, 0.7239], ["W", "2i", 0.2254, 0.7906, 0.046], ["O", "2i", 0.0733, 0.7865, 0.2954], ["O", "2i", 0.1075, 0.1426, 1.0018], ["O", "2i", 0.1654, 0.5052, 0.6983], ["O", "2i", 0.2771, 0.5361, 0.0686], ["O", "2i", 0.2987, 0.9016, 0.8046], ["O", "2i", 0.3424, 0.2271, 0.5051], ["O", "2i", 0.482, 0.816, 0.1536]], "relaxed_in": "r²SCAN", "starting_structure": "a measured one from the Crystallography Open Database"}, "values": {"mean_charges_e": {"Ag": 0.74, "W": 3.06, "O": -1.08}, "charges_of_unlike_sites_e": {"O1": -1.16, "O2": -1.22, "O3": -0.97, "O4": -0.92, "O5": -1.12, "O6": -1.03, "O7": -1.15}, "mean_basin_volumes_Å3": {"Ag": 18.1, "W": 9.3, "O": 13.6}}, "ground_state": {"method": "r²SCAN", "program": "our DFT code", "energy_above_hull_meV_per_atom": 0, "magnetic_order": "none"}, "notes_on_the_results": {"notes": ["The remaining notes are on the crystal's structure and ground state.", "The crystal's relaxation moved far from the starting structure."]}, "run_times": {"this_property": ["Our DFT code, r²SCAN single point with Bader charges (22 atoms, 140 k-points): 19 s on 16 vCPUs (AMD EPYC)."]}}